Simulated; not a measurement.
{"formula": "Ni2ScSbO6", "space_group": "R3", "property": "band gap and magnetic moments under pressure", "method": {"name": "r²SCAN+U (U = 2.4 eV on Ni), from cells of slightly less and more volume with the shape and atoms relaxed, at 0 K", "program": "dft", "known_error": "In our tests of r²SCAN on nine mostly stiff crystals without moments, the gap's dE/d ln V was on average 1.0 eV from the measured one and its dE/dP 7 meV per GPa, though a soft crystal's error per GPa can be many times that, and those tests say nothing of a magnet's slopes."}, "notes": ["The slopes leave out spin–orbit coupling, which can change them.", "The remaining notes are on the crystal's structure and ground state.", "In our tests on oxides of divalent Mn or Ni, the gap in r²SCAN with a U was mostly too narrow, by up to 1.8 eV.", "r²SCAN+U can choose the wrong magnetic order, or give one to a crystal that really has none."], "values": {"gap_slope_with_pressure_meV_per_GPa": 21.6, "gap_slope_with_log_volume_eV": -4.12, "least_direct_gap_slope_with_log_volume_eV": -4.13, "log_moment_slope_with_log_volume": 0.08, "hydrostatic_bulk_modulus_GPa": 191}, "structure": {"cell": {"a": 5.174, "c": 14.066}, "sites": [["Ni", "3a", 0, 0, 0], ["Ni", "3a", 0, 0, 0.4951], ["Sc", "3a", 0, 0, 0.2033], ["Sb", "3a", 0, 0, 0.6967], ["O", "9b", 0.0298, 0.3472, 0.7642], ["O", "9b", 0.0375, 0.6667, 0.269]], "relaxed_in": "r²SCAN+U (U = 2.4 eV on Ni)", "starting_structure": "a calculated one from the Materials Project"}, "ground_state": {"method": "r²SCAN+U", "program": "dft", "energy_above_hull_meV_per_atom": 0, "band_gap_eV": 3.47, "band_gap_with_spin_orbit_eV": 3.47, "magnetic_order": "ferrimagnetic"}, "notes_on_the_results": {"notes": ["With 2% less and more volume (steps of 0.02 in ln V), and the shape and atoms relaxed, in the same magnetic order, the pressure changes by +3.99 and −3.65 GPa, which is a bulk modulus of 191 GPa. Each 1% of volume changes a by 0.31% and c by 0.38%.", "The r²SCAN+U gap changes by +81 meV when squeezed and by −84 meV when stretched, so dE/d ln V is −4.12 eV and dE/dP is 21.6 meV per GPa.", "The least direct gap changes by +81 meV when squeezed and by −84 meV when stretched, so its dE/d ln V is −4.13 eV and its dE/dP is 21.6 meV per GPa.", "The integral of the spin density's size, which is 0.39 μB per atom, changes by −0.17% when squeezed and by +0.16% when stretched, so d ln m/d ln V is 0.08.", "The remaining notes are on the crystal's structure and ground state.", "Its opposed Ni moments are equal, as in an antiferromagnet, and it counts as ferrimagnetic only because no symmetry relates their sites."]}, "run_times": {"this_property": ["r²SCAN+U relaxation in a fixed cell, 5 runs (10 atoms, 7×7×7 k-mesh, spin-polarised): from 13 s (1 step) to 25 s (5 steps) on 16 vCPUs (AMD EPYC), summing to 98 s.", "r²SCAN+U single point with band energies, 3 runs (10 atoms, 7×7×7 k-mesh, spin-polarised): from 8 s (bands at 53 k-points) to 15 s (bands at 43 k-points) on 16 vCPUs (AMD EPYC), summing to 36 s.", "Together these used 36 vCPU-minutes."]}}